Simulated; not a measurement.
{"subject": "A step of wet etching: the Si–H bond of SiH–H on an edge of a ten-atom cage cut from silicon and capped with H, as on a (100) face, attacked in water by ClO⁻, as an oxidant, with 3 further water molecules", "context": "The cluster is a free molecule that stands for one site of silicon, with no lattice to hold it. The etchant is met in alkaline hypochlorite. Clusters and etchants are crossed systematically, so this needn't be a workable etch, and one step's rate isn't a film's etch rate.", "cluster_smiles": "[SiH2]1[SiH]2[SiH2][SiH]3[SiH2][SiH]1[SiH2][SiH]([SiH2]2)[SiH:1]3[H:2]", "etchant_smiles": "[O-:3][Cl:4]", "numbered_atoms": "1 is the centre, 2 leaves it, and 3 or an atom like it attacks, and parts from 4. Protons on N, O, S and halogens are free to move, so the names are of the starting forms.", "total_charge": -1, "method": {"search": "A learned potential (OrbMol-v2), with a correction for the solvent that we fitted to DFT, searched at random for the complexes, intermediates and saddles, with protons passing directly or by way of the other molecules. It kept only paths on which the named etchant breaks the named bond, though a water may bind the centre too, and which leave the cluster's other bonds whole. So an attack by another of the molecules, on another bond or on a capping group may be faster. Most of that search ran on a quicker network that we taught to copy the potential, which then refined the lowest. All structures are closed shells, so no path by way of radicals, or of the solid's own electrons and holes, was searched.", "structures_and_vibrations": "B3LYP-D4 in PySCF, in a C-PCM continuum of water with SMD's radii (but at least 2 Å for metals), then converged the lowest candidates, followed each saddle downhill to both its ends by relaxations in short steps, and gave the vibrations, by differences of its forces. Its basis is def2-SVP on H to F, and def2-TZVP on heavier atoms without the main groups' f functions, with diffuse functions on N, chalcogens and halogens. Every structure, vibration and energy here is from DFT or beyond. ", "energies": "Final energies are single points by PySCF, in the def2-TZVPD basis with density fitting, in SMD's continuum of water at 25 °C, with SMD18's radii for Br and I and at least 2 Å for each metal. Elements past Kr have def2's scalar-relativistic core potentials, and there is no other relativity, no spin–orbit coupling and no counterpoise correction. The second continuum is C-PCM, with 1.2 times the van der Waals radii (1.32 Å for H, and at least 2.4 Å for metals) and no surface tensions. The values in a vacuum are on the same structures. There most ions with two or more negative charges don't bind their last electrons, which only the basis holds in. CCSD(T) is a composite estimate of its basis limit in a vacuum, with ωB97M-V's solvation energy added: Hartree–Fock in quadruple zeta, MP2's correlation extrapolated from triple and quadruple zeta (both by PySCF), and Psi4's DLPNO-CCSD(T) less its local MP2 in triple zeta, with its normal cut-offs, but for a tight one on pairs and looser ones on triples. The bases are jun-cc-pV(n+d)Z for H, B to F and Al to Cl, cc-pwCVnZ for the d block, and aug-cc-pwCVnZ less its highest diffuse shell for the heavier p block, with core potentials from Cu on. The d block's outer cores and the heavier p block's d shells are correlated, and other cores are frozen. On 14 small reactions of ours, the local approximation was 0.014 eV (0.6% of their mean size) from canonical CCSD(T) on average, and at most 0.04 eV (3%), and bound every complex a little too weakly.", "charges_and_bond_orders": "Charges, Wiberg's bond orders (both in intrinsic atomic orbitals) and frontier levels are ωB97M-V's in SMD. Atoms are numbered by their lines in that point's own structure, and angles are in degrees.", "free_energies": "A free energy adds to each method's energy the zero-point and thermal terms of a rigid rotor and harmonic oscillator, with Grimme's free-rotor entropy for soft modes, at 1 mol/L. Each state is the lowest arrangement that was found for it, with no symmetry number or entropy of conformers, so values are for one bond. Changes of conformer and of hydrogen bonds, the moves of protons away from an intermediate's centre or within the reactants' and products' complexes, and a metal's uptake of water are all taken to be fast.", "barriers_and_rates": "The barrier is the largest rise in free energy along the path, from the separate reactants, their complex, or any intermediate that is reached before that rise's top. B3LYP-D4, with estimated thermal terms, judges which minima off the path are so reached. But where such a minimum seemed deep enough to raise the barrier, and its way in lay within about 30 kJ/mol of that top, ωB97M-V at 25 °C settles it for all methods. Every method's barrier is along the path that is lowest by ωB97M-V, which needn't be its own lowest. Rates are Eyring's, with no tunnelling or recrossing. The continuum is that of pure water at 25 °C at every temperature, which is a rough stand-in for a hot or concentrated bath, and its own entropy is counted in the energy. Bringing molecules together costs a gas's entropy here, so a barrier from the separate reactants probably grows too fast with temperature, by roughly 15 kJ/mol in 100 K, and these rates give no reliable activation energy."}, "known_errors": "These calculations missed their check against measurements, in every method. On 31 measured rates of molecules in water, ωB97M-V's barriers are 13 kJ/mol (17%) off on average, which is over a hundredfold in rate. It orders 49 of 53 clearly different pairs of molecules' rates rightly, but its differences are about as far off as the measured ones are large. Against 19 etch rates of Si, Ge and their compounds, each taken as one site's barrier, it's 27 kJ/mol (30%) off, and orders only 16 of 21 clear pairs rightly, so it doesn't predict selectivities. Its 22 activation energies are 30 kJ/mol (51%) too low on average. No molecule tested an oxidation, fluoride's attack on Si, or any bond of Si or Ge but Si–O, and nothing tested HfO₂, ZrO₂, a low-k film or any III–V compound but AlN. For Si–Si and Si–H bonds, ωB97M-V's barriers are 4 kJ/mol (5%) off on average against five etch rates of silicon, in baths with no oxidant. The products' complex is the lowest oxidised form that was found, which may lie further steps beyond the last saddle. The search sought only the transfer of the oxidant's O, and not of its Cl, which may be much faster. In our own tests, three new searches in place of the one, with an earlier and less thorough way of following them up, moved 102 barriers by 4 kJ/mol (6%) on average, 13 of them by over 10, and by at most 26. Converging and vibrating the structures again in a triple-zeta basis on every atom moved 21 smaller cases' barriers by 1.2 kJ/mol (1.4%) on average, and by at most 4. The forces leave out the grid's response. Adding it, on a finer grid, moved 34 structures' free energies by 0.3 kJ/mol on average (0.4% of a typical barrier), and by at most 3.", "separate_reactants": {"about": "The zero of every level is the cluster alone at 1 mol/L, and the etchant together with its waters at 1 mol/L, each in the continuum.", "cluster": {"centre": "Si10", "centre's_charge": 0.24, "centre's_neighbours": [{"atoms": "Si10–H25", "group": "H, which leaves", "length_ang": 1.49, "bond_order": 0.96, "charge": -0.1}, {"atoms": "Si10–Si4", "group": "SiH(Si)(Si)", "length_ang": 2.348, "bond_order": 0.99, "charge": 0.03, "angle_from_the_leaving_atom": 110}, {"atoms": "Si10–Si8", "group": "SiH(Si)(Si)", "length_ang": 2.347, "bond_order": 0.99, "charge": 0.03, "angle_from_the_leaving_atom": 110}, {"atoms": "Si10–H26", "group": "H", "length_ang": 1.49, "bond_order": 0.96, "charge": -0.1, "angle_from_the_leaving_atom": 108}], "highest_filled_eV": -9.508, "lowest_empty_eV": 0.382}, "etchant_with_its_waters": {"molecules": "OCl⁻ + 3 H₂O", "highest_filled_eV": -9.177, "imaginary_modes_counted_as_real_per_cm": ["35i"]}}, "mechanism": "oxidation in several steps", "lowest_path_found": [{"point": "the reactants' complex", "molecules": "Si₁₀H₁₆ + OCl⁻ + 3 H₂O", "free_energy_at_25_C_kJ_per_mol": {"ωB97M-V": 35.2, "ωB97M-V in C-PCM": 34.3}, "energy_without_thermal_terms_by_ωB97M-V_kJ_per_mol": -37.6, "centre": "Si10", "centre's_charge": 0.26, "centre's_neighbours": [{"atoms": "Si10–H11", "group": "H, which leaves", "length_ang": 1.498, "bond_order": 0.93, "charge": -0.14}, {"atoms": "Si10–Si4", "group": "SiH(Si)(Si)", "length_ang": 2.341, "bond_order": 0.99, "charge": 0.05, "angle_from_the_leaving_atom": 105}, {"atoms": "Si10–Si8", "group": "SiH(Si)(Si)", "length_ang": 2.342, "bond_order": 0.99, "charge": 0.03, "angle_from_the_leaving_atom": 105}, {"atoms": "Si10–H31", "group": "H", "length_ang": 1.48, "bond_order": 0.96, "charge": -0.1, "angle_from_the_leaving_atom": 106}]}, {"point": "saddle 1", "what": "Between the two ends of its descents, Si10–O12 forms.", "unstable_mode_per_cm": "91i", "that_mode_mostly_changes": ["Si10–O12"], "free_energy_at_25_C_kJ_per_mol": {"ωB97M-V": 45.8, "PBE0-D3(BJ)": 49.4, "r²SCAN-D4": 44.3, "ωB97M-V in C-PCM": 44.4}, "energy_without_thermal_terms_by_ωB97M-V_kJ_per_mol": -24.0, "note": "By ωB97M-V, with the thermal terms, it lies under a neighbouring minimum, and so is no barrier from that side.", "centre": "Si10", "centre's_charge": 0.39, "centre's_neighbours": [{"atoms": "Si10–H11", "group": "H, which leaves", "length_ang": 1.486, "bond_order": 0.93, "charge": -0.13}, {"atoms": "Si10–Si4", "group": "SiH(Si)(Si)", "length_ang": 2.414, "bond_order": 0.87, "charge": -0.04, "angle_from_the_leaving_atom": 98}, {"atoms": "Si10–Si8", "group": "SiH(Si)(Si)", "length_ang": 2.352, "bond_order": 0.96, "charge": 0.02, "angle_from_the_leaving_atom": 119}, {"atoms": "Si10–O12", "group": "O(Cl)", "length_ang": 2.277, "bond_order": 0.18, "charge": -0.73, "hydrogen_bonds_accepted": 2, "angle_from_the_leaving_atom": 82}, {"atoms": "Si10–H31", "group": "H", "length_ang": 1.486, "bond_order": 0.93, "charge": -0.13, "angle_from_the_leaving_atom": 116}]}, {"point": "intermediate 1", "what": "an adduct", "molecules": "Si₁₀H₁₆OCl⁻ + 3 H₂O", "free_energy_at_25_C_kJ_per_mol": {"ωB97M-V": 46.1, "PBE0-D3(BJ)": 48.3, "ωB97M-V in C-PCM": 42.7}, "energy_without_thermal_terms_by_ωB97M-V_kJ_per_mol": -20.8, "centre": "Si10", "centre's_charge": 0.36, "centre's_neighbours": [{"atoms": "Si10–H11", "group": "H, which leaves", "length_ang": 1.487, "bond_order": 0.93, "charge": -0.13}, {"atoms": "Si10–Si4", "group": "SiH(Si)(Si)", "length_ang": 2.399, "bond_order": 0.89, "charge": -0.03, "angle_from_the_leaving_atom": 98}, {"atoms": "Si10–Si8", "group": "SiH(Si)(Si)", "length_ang": 2.346, "bond_order": 0.98, "charge": 0.03, "angle_from_the_leaving_atom": 116}, {"atoms": "Si10–O12", "group": "O(Cl)", "length_ang": 2.354, "bond_order": 0.15, "charge": -0.73, "hydrogen_bonds_accepted": 2, "angle_from_the_leaving_atom": 73}, {"atoms": "Si10–H31", "group": "H", "length_ang": 1.485, "bond_order": 0.94, "charge": -0.12, "angle_from_the_leaving_atom": 117}], "imaginary_modes_counted_as_real_per_cm": ["51i"]}, {"point": "saddle 2", "what": "Between the two ends of its descents, H11–O12 forms, Si10–H11 breaks and O12–Cl13 breaks.", "unstable_mode_per_cm": "442i", "that_mode_mostly_changes": ["H11–O12", "O12–Cl13"], "free_energy_at_25_C_kJ_per_mol": {"ωB97M-V": 94.5, "PBE0-D3(BJ)": 74.4, "r²SCAN-D4": 43.0, "ωB97M-V in C-PCM": 88.8}, "energy_without_thermal_terms_by_ωB97M-V_kJ_per_mol": 32.4, "centre": "Si10", "centre's_charge": 0.56, "centre's_neighbours": [{"atoms": "Si10–H11", "group": "H, which leaves", "length_ang": 1.572, "bond_order": 0.62, "charge": -0.1}, {"atoms": "Si10–Si4", "group": "SiH(Si)(Si)", "length_ang": 2.351, "bond_order": 0.95, "charge": -0.01, "angle_from_the_leaving_atom": 117}, {"atoms": "Si10–Si8", "group": "SiH(Si)(Si)", "length_ang": 2.431, "bond_order": 0.82, "charge": -0.03, "angle_from_the_leaving_atom": 84}, {"atoms": "Si10–O12", "group": "O(Cl)", "length_ang": 1.782, "bond_order": 0.47, "charge": -0.65, "hydrogen_bonds_accepted": 2, "angle_from_the_leaving_atom": 64}, {"atoms": "Si10–H31", "group": "H", "length_ang": 1.498, "bond_order": 0.88, "charge": -0.17, "angle_from_the_leaving_atom": 131}], "other_changing_bonds": [{"atoms": "H11–O12", "length_ang": 1.785, "bond_order": 0.18}, {"atoms": "O12–Cl13", "length_ang": 1.972, "bond_order": 0.71}]}, {"point": "the products' complex", "molecules": "Si₁₀H₁₆O + Cl⁻ + 3 H₂O", "free_energy_at_25_C_kJ_per_mol": {"ωB97M-V": -364.8, "PBE0-D3(BJ)": -361.5, "r²SCAN-D4": -363.3, "ωB97M-V in C-PCM": -367.4}, "energy_without_thermal_terms_by_ωB97M-V_kJ_per_mol": -444.8, "centre": "Si10", "centre's_charge": 0.73, "centre's_neighbours": [{"atoms": "Si10–H11", "group": "H(O), which leaves", "length_ang": 2.334, "bond_order": 0, "charge": 0.38}, {"atoms": "Si10–Si4", "group": "SiH(Si)(Si)", "length_ang": 2.352, "bond_order": 0.94, "charge": -0.02}, {"atoms": "Si10–Si8", "group": "SiH(Si)(Si)", "length_ang": 2.351, "bond_order": 0.95, "charge": -0.01}, {"atoms": "Si10–O12", "group": "OH", "length_ang": 1.667, "bond_order": 0.75, "charge": -0.87, "hydrogen_bonds_accepted": 2}, {"atoms": "Si10–H31", "group": "H", "length_ang": 1.487, "bond_order": 0.93, "charge": -0.13}]}], "barrier": {"at_25_C_kJ_per_mol": {"ωB97M-V": 94.5, "PBE0-D3(BJ)": 74.4, "LC-ωPBE-D3(BJ)": 123.7, "ωB97M-V in C-PCM": 88.8}, "range_over_the_methods_kJ_per_mol": 78.7, "that_range_as_percent_of_ωB97M-V's_barrier": 83, "by_ωB97M-V_it_runs": "from the separate reactants to saddle 2", "its_parts_by_ωB97M-V_kJ_per_mol": {"energy_in_a_vacuum": -42.3, "the_continuum": 74.7, "zero_point_energy": 4.6, "thermal_enthalpy": -0.1, "minus_T_times_entropy": 57.6}, "the_same_rise_by_the_structures'_B3LYP-D4_kJ_per_mol": 75.2}, "rates": [{"celsius": 25, "barrier_by_ωB97M-V_kJ_per_mol": 94.5, "log10_of_the_rate_per_second_with_1_mol_per_L_of_etchant": {"ωB97M-V": -3.8, "PBE0-D3(BJ)": -0.2, "r²SCAN-D4": 4.9, "LC-ωPBE-D3(BJ)": -8.9, "ωB97M-V in C-PCM": -2.8}, "log10_of_the_dilute_rate_constant_from_the_separate_reactants_by_ωB97M-V_L_per_mol_s": -3.8}, {"celsius": 80, "barrier_by_ωB97M-V_kJ_per_mol": 105.2, "log10_of_the_rate_per_second_with_1_mol_per_L_of_etchant": {"ωB97M-V": -2.7, "PBE0-D3(BJ)": 0.3, "r²SCAN-D4": 4.7, "LC-ωPBE-D3(BJ)": -7.0, "ωB97M-V in C-PCM": -1.8}}], "net_reaction": {"about": "That bond's reaction with the neutral reagent, between separate molecules in the continuum with no explicit water, each at 1 mol/L but for water, which is pure. The path's own products may differ from these, as by taking up water. Against eight measured equilibria, ωB97M-V's net reactions are 28 kJ/mol (109%) too favourable for the four in which HF replaces a borate's OH, and 6 (47%) off on average for the rest.", "smiles": "OCl + [SiH2]1[SiH]2[SiH2][SiH]3[SiH2][SiH]1[SiH2][SiH]([SiH2]2)[SiH2]3 >> Cl + O[SiH]1[SiH]2[SiH2][SiH]3[SiH2][SiH]([SiH2]2)[SiH2][SiH]1[SiH2]3", "free_energy_at_25_C_kJ_per_mol": {"ωB97M-V": -316.7, "PBE0-D3(BJ)": -311.5, "r²SCAN-D4": -315.8, "CCSD(T)": -320.9, "ωB97M-V in C-PCM": -317.1}, "energy_without_thermal_terms_by_ωB97M-V_kJ_per_mol": -324.5}, "other_saddles_or_held_points": {"about": "These are the structures' own B3LYP-D4 energies, with no thermal terms, above the reactants' complex. None is on the paths above.", "list": [{"between": ["the reactants' complex", "the products' complex"], "is_a_saddle": true, "energy_kJ_per_mol": 66.2, "changing_bonds_ang": ["Si–H 1.60", "Si–O 2.83", "H–O 1.28", "O–Cl 2.05"]}]}, "starts_in_the_search": 8596, "series": ["Si–H on cages cut from silicon, in which what changes is the site", "SiH–H on an edge of a ten-atom cage cut from silicon and capped with H, as on a (100) face with each etchant"], "structures_ang": {"the separate cluster": ["Si 2.608 -0.470 -0.555", "Si 1.339 -1.629 1.045", "Si -0.480 -2.666 -0.016", "Si -1.821 -1.046 -1.058", "Si -0.543 0.114 -2.649", "Si 1.279 1.159 -1.601", "Si 0.479 2.664 0.014", "Si -0.793 1.516 1.619", "Si 0.545 -0.113 2.651", "Si -2.605 0.468 0.556", "H 3.126 -1.426 -1.574", "H 3.776 0.179 0.103", "H 2.189 -2.660 1.708", "H -1.287 -3.418 0.986", "H 0.016 -3.638 -1.030", "H -2.979 -1.706 -1.727", "H -0.052 -0.833 -3.688", "H -1.392 1.138 -3.322", "H 2.089 1.896 -2.615", "H -0.364 3.701 -0.643", "H 1.624 3.352 0.674", "H -1.299 2.478 2.642", "H -0.253 -0.840 3.678", "H 1.694 0.539 3.339", "H -3.433 -0.253 1.562", "H -3.466 1.494 -0.097"], "the reactants' complex": ["Si -1.998 -2.982 0.177", "Si -1.783 -2.518 -2.115", "Si -2.787 -0.450 -2.606", "Si -1.764 1.259 -1.353", "Si -2.154 0.693 0.885", "Si -0.996 -1.268 1.433", "Si 1.276 -1.245 0.863", "Si 1.527 -0.713 -1.405", "Si 0.505 -2.431 -2.639", "Si 0.470 1.275 -2.051", "H 0.419 1.220 -3.547", "O 0.692 1.981 0.976", "Cl 0.179 3.597 0.850", "O 0.653 1.474 3.555", "O 3.300 2.235 0.761", "O 3.372 2.170 3.576", "H -1.355 -4.294 0.474", "H -3.441 -3.102 0.531", "H -2.438 -3.599 -2.910", "H -4.243 -0.531 -2.297", "H -2.658 -0.182 -4.067", "H -2.434 2.548 -1.696", "H -1.969 1.799 1.852", "H -3.603 0.323 0.955", "H -1.158 -1.581 2.884", "H 2.079 -0.360 1.742", "H 1.796 -2.631 1.055", "H 2.978 -0.664 -1.755", "H 0.679 -2.188 -4.099", "H 1.133 -3.746 -2.325", "H 1.229 2.501 -1.715", "H 0.031 2.093 3.964", "H 0.607 1.663 2.563", "H 2.299 2.094 0.785", "H 3.667 1.413 0.405", "H 2.424 1.938 3.696", "H 3.464 2.207 2.597"], "saddle 1": ["Si 3.525 0.941 -1.823", "Si 2.424 -1.042 -2.426", "Si 0.591 -0.543 -3.798", "Si -0.914 0.793 -2.592", "Si 0.210 2.812 -2.182", "Si 2.025 2.398 -0.757", "Si 1.207 1.354 1.176", "Si 0.101 -0.654 0.666", "Si 1.585 -2.061 -0.489", "Si -1.832 -0.212 -0.598", "H -2.530 -1.347 -1.255", "O -2.836 -1.092 1.247", "Cl -4.531 -1.174 1.063", "O -2.242 -2.999 3.126", "O -2.440 0.678 3.211", "O -1.090 -1.032 4.873", "H 4.086 1.596 -3.039", "H 4.668 0.632 -0.917", "H 3.383 -1.960 -3.109", "H -0.053 -1.824 -4.211", "H 1.063 0.126 -5.046", "H -2.033 1.123 -3.536", "H 0.700 3.455 -3.436", "H -0.700 3.793 -1.519", "H 2.731 3.663 -0.395", "H 2.333 1.072 2.114", "H 0.265 2.270 1.884", "H -0.186 -1.322 1.964", "H 0.896 -3.331 -0.854", "H 2.709 -2.418 0.425", "H -2.685 0.944 -0.217", "H -1.803 -2.435 3.796", "H -2.451 -2.359 2.400", "H -1.935 1.418 2.843", "H -2.594 0.055 2.442", "H -0.143 -0.977 4.673", "H -1.509 -0.342 4.299"], "intermediate 1": ["Si 1.688 -0.137 -4.037", "Si 3.149 0.288 -2.250", "Si 2.627 2.359 -1.284", "Si 0.433 2.288 -0.456", "Si -0.973 1.992 -2.311", "Si -0.534 -0.097 -3.280", "Si -0.795 -1.751 -1.638", "Si 0.635 -1.383 0.188", "Si 2.844 -1.359 -0.608", "Si 0.064 0.634 1.242", "H -1.386 0.878 1.464", "O -0.587 -0.712 3.061", "Cl 0.629 -1.489 3.958", "O -2.603 -2.267 2.328", "O -4.276 -0.382 3.594", "O -1.986 0.942 4.590", "H 1.999 -1.464 -4.641", "H 1.878 0.892 -5.099", "H 4.559 0.264 -2.740", "H 3.595 2.630 -0.182", "H 2.802 3.443 -2.294", "H 0.135 3.650 0.095", "H -2.403 2.038 -1.891", "H -0.784 3.062 -3.334", "H -1.454 -0.364 -4.425", "H -0.511 -3.090 -2.229", "H -2.209 -1.773 -1.161", "H 0.506 -2.563 1.086", "H 3.788 -1.114 0.520", "H 3.172 -2.700 -1.172", "H 1.003 1.127 2.281", "H -2.653 -2.212 1.362", "H -1.791 -1.733 2.578", "H -3.555 0.146 4.002", "H -3.787 -1.082 3.105", "H -1.817 0.718 5.517", "H -1.403 0.322 4.058"], "saddle 2": ["Si 0.787 -4.221 -0.863", "Si 2.664 -2.871 -0.460", "Si 2.608 -1.038 -1.922", "Si 0.665 0.240 -1.601", "Si -1.186 -1.150 -1.991", "Si -1.178 -2.983 -0.527", "Si -1.208 -2.166 1.670", "Si 0.639 -0.755 1.988", "Si 2.580 -2.055 1.736", "Si 0.594 1.201 0.544", "H -0.830 1.430 1.170", "O -0.156 2.785 0.224", "Cl 0.840 4.144 -0.802", "O -2.535 2.843 -1.189", "O -3.274 5.063 0.403", "O -1.130 4.487 2.168", "H 0.805 -5.398 0.052", "H 0.828 -4.742 -2.259", "H 3.908 -3.665 -0.686", "H 2.662 -1.523 -3.331", "H 3.816 -0.192 -1.702", "H 0.647 1.298 -2.655", "H -2.453 -0.385 -1.820", "H -1.155 -1.639 -3.400", "H -2.364 -3.852 -0.791", "H -2.477 -1.412 1.887", "H -1.212 -3.309 2.629", "H 0.592 -0.294 3.413", "H 3.792 -1.222 1.987", "H 2.627 -3.194 2.699", "H 1.937 1.713 0.966", "H -2.318 3.027 -2.115", "H -1.663 2.775 -0.732", "H -3.101 4.330 -0.227", "H -2.575 4.941 1.082", "H -1.435 3.951 2.916", "H -0.742 3.836 1.536"], "the products' complex": ["Si -2.377 2.790 -2.035", "Si -2.017 0.471 -2.058", "Si -2.428 -0.395 0.086", "Si -0.983 0.607 1.640", "Si -1.353 2.925 1.644", "Si -0.930 3.804 -0.489", "Si 1.294 3.347 -1.080", "Si 1.664 1.028 -1.116", "Si 0.208 0.071 -2.690", "Si 1.238 0.145 1.021", "H 1.081 -2.110 0.436", "O 1.533 -1.495 1.088", "Cl 1.374 -5.676 1.308", "O 0.478 -3.207 3.153", "O 0.458 -3.308 -0.509", "O 3.628 -3.384 1.391", "H -2.135 3.350 -3.394", "H -3.790 3.083 -1.665", "H -2.940 -0.167 -3.042", "H -3.846 -0.137 0.462", "H -2.224 -1.871 0.079", "H -1.249 0.052 3.000", "H -2.762 3.208 2.036", "H -0.462 3.578 2.644", "H -1.153 5.279 -0.479", "H 2.215 3.994 -0.104", "H 1.585 3.917 -2.426", "H 3.078 0.754 -1.506", "H 0.457 -1.391 -2.807", "H 0.453 0.682 -4.027", "H 2.172 0.748 2.008", "H 0.828 -2.511 2.562", "H 0.702 -4.033 2.674", "H -0.511 -3.261 -0.515", "H 0.673 -4.120 0.014", "H 3.014 -4.149 1.371", "H 3.027 -2.615 1.323"]}, "run_times": ["search by a learned potential (OrbMol-v2) plus a model of solvation (37 atoms): 1,095 s on 32 vCPUs (Intel Xeon).", "convergence of saddles, with the descents to their ends, by B3LYP-D4 in C-PCM water, in PySCF, 3 runs (37 atoms): 2,221 to 4,496 s each on 32 vCPUs (AMD EPYC, Intel Xeon).", "relaxation of the lowest candidates by B3LYP-D4 in C-PCM water, in PySCF, 4 runs (37 atoms): 116 to 2,050 s each on 32 vCPUs (AMD EPYC, Intel Xeon).", "vibrations by B3LYP-D4 in C-PCM water, in PySCF, 12 runs (26 to 37 atoms): 543 to 2,968 s each on 32 vCPUs (AMD EPYC, Intel Xeon).", "def2-TZVPD single points in PySCF, in four functionals in SMD water, and in ωB97M-V also in C-PCM and a vacuum, 7 runs (37 atoms): 571 to 1,193 s each on 16 vCPUs (AMD EPYC, Intel Xeon).", "search by a learned potential (OrbMol-v2) plus a model of solvation, 3 runs (11 to 27 atoms): 37 to 164 s each on 16 vCPUs (AMD EPYC).", "relaxation of the lowest candidates by B3LYP-D4 in C-PCM water, in PySCF, 2 runs (26 to 27 atoms): 52 to 231 s each on 16 vCPUs (AMD EPYC).", "relaxation of the lowest candidates by B3LYP-D4 in C-PCM water, in PySCF, 3 runs (2 to 11 atoms): 16 to 142 s each on 4 vCPUs (AMD EPYC, Intel Xeon).", "vibrations by B3LYP-D4 in C-PCM water, in PySCF, 3 runs (2 to 11 atoms): 7 to 135 s each on 4 vCPUs (AMD EPYC).", "search by a learned potential (OrbMol-v2) plus a model of solvation, 2 runs (2 to 3 atoms): 9 to 51 s each on 4 vCPUs (AMD EPYC).", "def2-TZVPD single points in PySCF, in four functionals in SMD water, and in ωB97M-V also in C-PCM and a vacuum, 4 runs (2 to 26 atoms): 9 to 874 s each on 4 vCPUs (AMD EPYC).", "def2-TZVPD single points in PySCF, in four functionals in SMD water, and in ωB97M-V also in C-PCM and a vacuum (27 atoms): 688 s on 8 vCPUs (AMD EPYC)."]}